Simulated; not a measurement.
{"material": "amorphous Zn₀.₆Y₀.₄O₁.₂ on monolayer WS₂", "family": "amorphous insulators on monolayer channels", "design": {"channel": "WS2", "host": "Zn", "guest": "Y", "share": 0.4, "nitrogen": 0}, "what": "one periodic stack of amorphous Zn₀.₆Y₀.₄O₁.₂ and monolayer WS₂, with two interfaces", "formula": "W12Y24Zn36H8O76S24", "method": "A stack is periodic, with one perfect trigonal prismatic sheet of 12 formula units between the two faces of a film of the insulator. The film was melted and quenched alone by the learned potential PET-MAD, with every mass set to 25 u, and four hydrogens on each face, which extra anions balance (two H₂O in an oxide). Restraints kept it within 21 Å, the anions apart, and each hydrogen on an anion near its face. That potential, with D3's dispersion, laid the sheet on the film and set the stack's height. Then r²SCAN+rVV10 relaxed its atoms for up to about eight steps at Γ, and r²SCAN at one other k-point lined up the sheet and the film's middle by the potentials at their atoms. The insulator's edges are medians over 6 cells of the glass alone, which PET-MAD quenched and r²SCAN relaxed. They are from PBE0 with 1/ε∞ of exact exchange, in one snapshot of PET-MAD's zero-point and 300 K vibrations. The sheet is cut from the 2H crystal, as r²SCAN+rVV10 relaxes that. Its edges are the free sheet's in HSE06, each moved as spin–orbit coupling moves r²SCAN's. The code is our DFT code, but for the crystal, the spin–orbit shifts and the glass's ε∞, which are VASP's.", "check_against_measurements": {"summary": "This method failed its check, against 20 barriers for holes by photoemission on MoS₂ and WS₂ of one or more layers. A change of insulator was 1.31 eV off (root mean square), where 0.5 was allowed and predicting no change gives 1.28. The values were 1.0 eV off, and the worst, one each of TiO₂ and ZnO, 2.5 eV. Three changes of channel on silica were 0.95 eV off, against 0.57. Six conduction edges by internal photoemission were from 0.4 eV too low to 1.4 eV too high. These figures are from before hydrogen was tethered to the anions in the melt. The channel's gap, which the barrier for electrons subtracts, is unchecked, as are the density, the permittivity and the bonds.", "properties": {}}, "caveats": ["The barriers rest on the dipoles of the film's faces, which the potential and the assumed amount of hydrogen set, and the standard errors leave that out. The potential feels no long-range field, and nothing keeps a film unpolarised. So a stack's barriers are for the film's middle, between faces whose own can differ by 2 eV. An insulator that is grown on a sheet may meet it quite differently, and its screening of the sheet's gap isn't included.", "A stack has a gap if r²SCAN gives it over 0.3 eV at its one k-point. The others are averaged in, and the mean is unsound if they are the majority.", "By our own rule, a cell is partly crystallised if its cations' strongest Bragg peak is over half a perfect crystal's. Glassy ones have 0.15 to 0.4 of it, and some lie between.", "The hybrid's gaps of these glasses can miss those of real films by about 2 eV either way. Silica's is 9.9 eV against a measured 8.9 (Afanas'ev and Stesmans, 2000).", "The quick quench leaves defects in some films, such as molecules of water, or silicon with under four anions."], "this_stack": {"electron_barrier_ev": 1.749, "hole_barrier_ev": 0.354, "r2scan_gap_at_one_k_point_ev": 1.434}, "mean_of_all_stacks": {"electron_barrier_ev": 1.341, "hole_barrier_ev": 0.764, "percent_with_a_gap": 100.0}, "partly_crystallised": false, "strongest_bragg_peak_of_the_cations": 0.18, "closest_pair_across_without_hydrogen": {"atoms": "S–Zn", "angstrom": 2.88}, "hydrogens_on_no_anion": 0, "oxygens_with_two_or_more_hydrogens": 0, "quench_ps": 16.5, "structure_from_learned_potential": {"lattice_angstrom": [[10.97, 0.0, 0.0], [-5.485, 9.5, 0.0], [0.0, 0.0, 25.307]], "sites_fractional": [["W", 0.1596, 0.7289, 0.0559], ["S", 0.8276, 0.3969, 0.9955], ["S", 0.826, 0.3977, 0.1183], ["W", 0.3273, 0.0613, 0.0554], ["S", 0.9936, 0.7293, 0.9935], ["S", 0.9934, 0.7301, 0.1176], ["W", 0.1619, 0.2307, 0.0566], ["S", 0.8269, 0.8973, 0.9946], ["S", 0.8271, 0.8952, 0.1174], ["W", 0.3268, 0.5624, 0.0572], ["S", 0.9942, 0.2322, 0.9961], ["S", 0.9941, 0.2325, 0.1178], ["W", 0.4933, 0.896, 0.0564], ["S", 0.1608, 0.562, 0.9947], ["S", 0.1605, 0.5644, 0.1191], ["W", 0.4929, 0.3958, 0.0561], ["S", 0.1611, 0.0633, 0.9939], ["S", 0.1617, 0.0618, 0.1168], ["W", 0.6598, 0.7303, 0.0555], ["S", 0.3268, 0.3966, 0.9948], ["S", 0.328, 0.3961, 0.1187], ["W", 0.8271, 0.0634, 0.0571], ["S", 0.4922, 0.7287, 0.9946], ["S", 0.495, 0.7308, 0.1179], ["W", 0.6611, 0.2292, 0.0564], ["S", 0.3275, 0.8952, 0.9938], ["S", 0.3256, 0.8952, 0.1173], ["W", 0.8277, 0.5641, 0.0558], ["S", 0.4952, 0.2297, 0.9942], ["S", 0.4926, 0.2276, 0.1173], ["W", 0.9938, 0.8955, 0.0556], ["S", 0.6597, 0.5624, 0.9942], ["S", 0.6605, 0.5648, 0.1164], ["W", 0.9943, 0.3988, 0.0572], ["S", 0.6614, 0.0627, 0.995], ["S", 0.6598, 0.0625, 0.1186], ["O", 0.7633, 0.8309, 0.681], ["O", 0.1168, 0.9237, 0.2863], ["Y", 0.7427, 0.1806, 0.7228], ["Y", 0.5496, 0.6877, 0.7127], ["O", 0.2374, 0.8785, 0.6538], ["O", 0.3099, 0.4724, 0.5791], ["O", 0.8279, 0.7222, 0.3189], ["O", 0.7181, 0.7159, 0.4287], ["Zn", 0.7672, 0.2045, 0.5701], ["Y", 0.5936, 0.1868, 0.2299], ["O", 0.6291, 0.2694, 0.7789], ["O", 0.7813, 0.0761, 0.7949], ["O", 0.1434, 0.3648, 0.2608], ["Zn", 0.7374, 0.3439, 0.8384], ["Zn", 0.1705, 0.5602, 0.2391], ["O", 0.3611, 0.2407, 0.8528], ["O", 0.5183, 0.0147, 0.7126], ["Y", 0.4673, 0.9569, 0.6282], ["O", 0.0531, 0.6127, 0.8377], ["Zn", 0.2348, 0.6213, 0.817], ["O", 0.3265, 0.8271, 0.32], ["O", 0.2037, 0.4385, 0.8305], ["O", 0.9425, 0.3562, 0.7621], ["O", 0.4842, 0.4826, 0.3119], ["O", 0.3682, 0.2316, 0.6362], ["Y", 0.4701, 0.9648, 0.3834], ["O", 0.9003, 0.6674, 0.618], ["O", 0.959, 0.0383, 0.3414], ["O", 0.047, 0.5864, 0.2802], ["Zn", 0.6871, 0.923, 0.5336], ["O", 0.0898, 0.0124, 0.5694], ["Zn", 0.7774, 0.7138, 0.5005], ["Y", 0.3125, 0.3592, 0.7817], ["O", 0.2433, 0.5126, 0.3688], ["O", 0.7902, 0.418, 0.4481], ["O", 0.9754, 0.1978, 0.5616], ["O", 0.4868, 0.8354, 0.5407], ["Zn", 0.8771, 0.4137, 0.2999], ["Zn", 0.3027, 0.9515, 0.2673], ["O", 0.8187, 0.0071, 0.4746], ["O", 0.7936, 0.5269, 0.8665], ["Zn", 0.9236, 0.5305, 0.5045], ["O", 0.8511, 0.6013, 0.7332], ["Zn", 0.6743, 0.5615, 0.2769], ["O", 0.732, 0.9798, 0.2834], ["Y", 0.8494, 0.2467, 0.4443], ["Y", 0.4951, 0.285, 0.3436], ["Y", 0.986, 0.2621, 0.8347], ["O", 0.4139, 0.7427, 0.6588], ["O", 0.1816, 0.7038, 0.7468], ["O", 0.457, 0.1463, 0.4195], ["Zn", 0.461, 0.9939, 0.5035], ["Zn", 0.8695, 0.4813, 0.6378], ["Zn", 0.9669, 0.2365, 0.2246], ["Zn", 0.7026, 0.6342, 0.6003], ["Zn", 0.3495, 0.4702, 0.2655], ["Zn", 0.1206, 0.8152, 0.443], ["Y", 0.5077, 0.8232, 0.2704], ["Zn", 0.3483, 0.3982, 0.6424], ["O", 0.2018, 0.6727, 0.5619], ["O", 0.8624, 0.4043, 0.5659], ["O", 0.645, 0.4194, 0.2229], ["Zn", 0.0659, 0.3518, 0.7024], ["Zn", 0.9099, 0.7606, 0.6846], ["O", 0.3183, 0.8499, 0.4515], ["Zn", 0.2981, 0.1469, 0.5689], ["Y", 0.7668, 0.9168, 0.3919], ["Zn", 0.1832, 0.6458, 0.3507], ["O", 0.002, 0.0838, 0.2143], ["O", 0.0575, 0.4942, 0.6547], ["Y", 0.8777, 0.9077, 0.2679], ["Zn", 0.4358, 0.1445, 0.7955], ["O", 0.5599, 0.5379, 0.6536], ["O", 0.2673, 0.426, 0.706], ["Zn", 0.1218, 0.0137, 0.354], ["Y", 0.5804, 0.3209, 0.4825], ["O", 0.5559, 0.4337, 0.413], ["Y", 0.0827, 0.4292, 0.5712], ["O", 0.6488, 0.1597, 0.504], ["O", 0.0385, 0.9651, 0.6859], ["O", 0.112, 0.9871, 0.4329], ["O", 0.6977, 0.0326, 0.6062], ["O", 0.3558, 0.2004, 0.7385], ["Zn", 0.3123, 0.7034, 0.4957], ["Zn", 0.6172, 0.9049, 0.8071], ["Y", 0.7575, 0.6413, 0.8013], ["O", 0.5631, 0.1302, 0.315], ["Y", 0.5593, 0.3597, 0.7006], ["Zn", 0.7505, 0.141, 0.3217], ["O", 0.4315, 0.7669, 0.7946], ["Zn", 0.1078, 0.7876, 0.8024], ["O", 0.8194, 0.2696, 0.8846], ["Y", 0.1387, 0.041, 0.8509], ["O", 0.3331, 0.2591, 0.503], ["O", 0.9135, 0.3069, 0.3553], ["Zn", 0.3677, 0.8819, 0.7558], ["O", 0.7255, 0.4374, 0.3256], ["O", 0.3539, 0.0049, 0.5604], ["Zn", 0.293, 0.1668, 0.4339], ["Y", 0.099, 0.2775, 0.3463], ["O", 0.0963, 0.1583, 0.7937], ["O", 0.9742, 0.8544, 0.8087], ["Y", 0.0376, 0.0954, 0.4974], ["O", 0.8206, 0.2662, 0.2438], ["Zn", 0.981, 0.5437, 0.7609], ["O", 0.361, 0.6277, 0.23], ["O", 0.6948, 0.0687, 0.3967], ["O", 0.0409, 0.6843, 0.3829], ["O", 0.5434, 0.7924, 0.3621], ["O", 0.2662, 0.2176, 0.3616], ["Y", 0.9034, 0.0105, 0.6222], ["Y", 0.1132, 0.8213, 0.5776], ["Y", 0.7981, 0.579, 0.3936], ["O", 0.9979, 0.0997, 0.8914], ["O", 0.0473, 0.4565, 0.486], ["O", 0.0644, 0.248, 0.4347], ["Y", 0.4792, 0.5826, 0.3923], ["O", 0.664, 0.7248, 0.236], ["O", 0.2866, 0.9625, 0.8144], ["Zn", 0.183, 0.4505, 0.4428], ["Zn", 0.3868, 0.6714, 0.5884], ["O", 0.4545, 0.9608, 0.2236], ["Zn", 0.427, 0.4685, 0.521], ["Y", 0.9051, 0.9817, 0.751], ["Zn", 0.2069, 0.6849, 0.672], ["O", 0.3735, 0.5704, 0.4703], ["O", 0.7126, 0.315, 0.6658], ["O", 0.3852, 0.1703, 0.2616], ["Zn", 0.0122, 0.731, 0.3082], ["O", 0.7005, 0.7952, 0.7832], ["O", 0.923, 0.1525, 0.6905], ["O", 0.5433, 0.5066, 0.7639], ["O", 0.971, 0.7233, 0.4989], ["O", 0.7755, 0.8188, 0.5627], ["Zn", 0.2411, 0.0611, 0.6835], ["O", 0.6246, 0.5194, 0.531], ["H", 0.3152, 0.1865, 0.246], ["H", 0.6272, 0.4488, 0.1894], ["H", 0.086, 0.1086, 0.1946], ["H", 0.6312, 0.6965, 0.2004], ["H", 0.411, 0.285, 0.8847], ["H", 0.9396, 0.0625, 0.9221], ["H", 0.8988, 0.5655, 0.8665], ["H", 0.8388, 0.3221, 0.9171]]}, "structure_after_r2scan": {"lattice_angstrom": [[10.97, 0.0, 0.0], [-5.485, 9.5, 0.0], [0.0, 0.0, 25.307]], "sites_fractional": [["W", 0.1583, 0.7537, 0.0536], ["S", 0.8259, 0.4221, 0.9927], ["S", 0.8252, 0.4218, 0.1165], ["W", 0.3255, 0.0849, 0.0529], ["S", 0.9916, 0.7534, 0.9914], ["S", 0.992, 0.7544, 0.116], ["W", 0.1595, 0.2539, 0.0537], ["S", 0.8238, 0.9199, 0.9924], ["S", 0.8242, 0.919, 0.1155], ["W", 0.3252, 0.5868, 0.0544], ["S", 0.9924, 0.2552, 0.9926], ["S", 0.9929, 0.255, 0.1159], ["W", 0.4911, 0.92, 0.054], ["S", 0.1585, 0.5864, 0.9921], ["S", 0.1588, 0.5877, 0.1166], ["W", 0.4916, 0.42, 0.0537], ["S", 0.1597, 0.0866, 0.9914], ["S", 0.1608, 0.0863, 0.1148], ["W", 0.6569, 0.7534, 0.0536], ["S", 0.3254, 0.4208, 0.9917], ["S", 0.3255, 0.4199, 0.1163], ["W", 0.8254, 0.0876, 0.0542], ["S", 0.4903, 0.7531, 0.9917], ["S", 0.4917, 0.7543, 0.1163], ["W", 0.6598, 0.2542, 0.0539], ["S", 0.325, 0.9185, 0.991], ["S", 0.3241, 0.9192, 0.1157], ["W", 0.8251, 0.5877, 0.054], ["S", 0.4932, 0.2539, 0.9915], ["S", 0.4905, 0.2507, 0.1152], ["W", 0.9919, 0.9202, 0.0536], ["S", 0.6579, 0.5868, 0.9916], ["S", 0.658, 0.5876, 0.1153], ["W", 0.9918, 0.4212, 0.0545], ["S", 0.6588, 0.0869, 0.9921], ["S", 0.6581, 0.0867, 0.1163], ["O", 0.7646, 0.8219, 0.6821], ["O", 0.1155, 0.9222, 0.2843], ["Y", 0.744, 0.1732, 0.7245], ["Y", 0.5508, 0.6787, 0.7128], ["O", 0.2383, 0.8688, 0.6556], ["O", 0.3105, 0.4645, 0.5791], ["O", 0.8289, 0.7201, 0.3179], ["O", 0.7224, 0.7082, 0.4293], ["Zn", 0.7688, 0.1959, 0.5704], ["Y", 0.5966, 0.187, 0.2313], ["O", 0.631, 0.2614, 0.7807], ["O", 0.7833, 0.0696, 0.7974], ["O", 0.1425, 0.3558, 0.2606], ["Zn", 0.7376, 0.3362, 0.8404], ["Zn", 0.1707, 0.5523, 0.2423], ["O", 0.3616, 0.2337, 0.8539], ["O", 0.5195, 0.0055, 0.7148], ["Y", 0.4685, 0.9494, 0.6304], ["O", 0.0495, 0.599, 0.8402], ["Zn", 0.2345, 0.6116, 0.8177], ["O", 0.3312, 0.8258, 0.3196], ["O", 0.2072, 0.4303, 0.8325], ["O", 0.9457, 0.3489, 0.7627], ["O", 0.4852, 0.4774, 0.3121], ["O", 0.3692, 0.2231, 0.638], ["Y", 0.4742, 0.9602, 0.384], ["O", 0.9009, 0.6582, 0.6193], ["O", 0.9543, 0.0339, 0.3392], ["O", 0.0499, 0.5855, 0.2816], ["Zn", 0.6876, 0.9136, 0.5357], ["O", 0.0912, 0.0049, 0.5702], ["Zn", 0.7815, 0.7069, 0.5018], ["Y", 0.3139, 0.3519, 0.7818], ["O", 0.2461, 0.5098, 0.368], ["O", 0.7924, 0.4128, 0.4475], ["O", 0.9757, 0.1909, 0.5625], ["O", 0.4871, 0.8254, 0.5405], ["Zn", 0.8793, 0.41, 0.2995], ["Zn", 0.3034, 0.9492, 0.2674], ["O", 0.821, 1.0, 0.4768], ["O", 0.7845, 0.517, 0.8704], ["Zn", 0.9261, 0.5244, 0.5046], ["O", 0.8488, 0.5916, 0.7356], ["Zn", 0.675, 0.5573, 0.276], ["O", 0.7385, 0.9946, 0.2712], ["Y", 0.8503, 0.241, 0.4453], ["Y", 0.4946, 0.2793, 0.344], ["Y", 0.989, 0.2576, 0.8349], ["O", 0.4143, 0.7338, 0.6599], ["O", 0.1808, 0.6948, 0.7498], ["O", 0.4587, 0.1414, 0.418], ["Zn", 0.4632, 0.9852, 0.5057], ["Zn", 0.8698, 0.4716, 0.6381], ["Zn", 0.9545, 0.224, 0.2285], ["Zn", 0.7021, 0.6231, 0.6005], ["Zn", 0.3494, 0.4694, 0.2679], ["Zn", 0.122, 0.8106, 0.4439], ["Y", 0.512, 0.8255, 0.2686], ["Zn", 0.3493, 0.3903, 0.6425], ["O", 0.2028, 0.6653, 0.5616], ["O", 0.8629, 0.3962, 0.5659], ["O", 0.6326, 0.4165, 0.2179], ["Zn", 0.0668, 0.3433, 0.7025], ["Zn", 0.9088, 0.7495, 0.686], ["O", 0.321, 0.8452, 0.4513], ["Zn", 0.3011, 0.1398, 0.57], ["Y", 0.775, 0.911, 0.3955], ["Zn", 0.186, 0.6446, 0.3515], ["O", 0.0001, 0.0827, 0.2097], ["O", 0.0591, 0.4862, 0.6551], ["Y", 0.8767, 0.9052, 0.2663], ["Zn", 0.4372, 0.1372, 0.7979], ["O", 0.5609, 0.528, 0.6545], ["O", 0.2688, 0.4186, 0.7066], ["Zn", 0.1184, 0.008, 0.3533], ["Y", 0.5819, 0.3151, 0.4821], ["O", 0.5586, 0.4293, 0.4121], ["Y", 0.0835, 0.4231, 0.5717], ["O", 0.6497, 0.1536, 0.5036], ["O", 0.0385, 0.9549, 0.6876], ["O", 0.1076, 0.9801, 0.4322], ["O", 0.6971, 0.0234, 0.6069], ["O", 0.3569, 0.1912, 0.7403], ["Zn", 0.313, 0.6964, 0.4954], ["Zn", 0.6173, 0.8977, 0.8089], ["Y", 0.755, 0.6332, 0.8031], ["O", 0.5665, 0.1238, 0.3147], ["Y", 0.561, 0.3517, 0.7016], ["Zn", 0.7524, 0.1319, 0.3229], ["O", 0.4305, 0.7606, 0.7982], ["Zn", 0.1065, 0.7771, 0.807], ["O", 0.8316, 0.2763, 0.8879], ["Y", 0.1389, 0.0367, 0.8503], ["O", 0.3353, 0.2504, 0.5031], ["O", 0.9132, 0.3004, 0.3539], ["Zn", 0.3673, 0.8744, 0.7584], ["O", 0.7247, 0.4325, 0.3229], ["O", 0.355, 0.9957, 0.5623], ["Zn", 0.2923, 0.1563, 0.434], ["Y", 0.1008, 0.2738, 0.3471], ["O", 0.0963, 0.1517, 0.7936], ["O", 0.9733, 0.846, 0.8118], ["Y", 0.0406, 0.0911, 0.4994], ["O", 0.8264, 0.284, 0.2368], ["Zn", 0.9795, 0.5352, 0.7627], ["O", 0.3611, 0.6239, 0.2295], ["O", 0.699, 0.0608, 0.397], ["O", 0.0426, 0.6824, 0.3827], ["O", 0.5571, 0.7921, 0.3582], ["O", 0.2647, 0.21, 0.3612], ["Y", 0.905, 0.0013, 0.6236], ["Y", 0.1145, 0.8132, 0.5794], ["Y", 0.799, 0.5719, 0.3926], ["O", 0.9999, 0.0965, 0.8937], ["O", 0.0487, 0.4489, 0.4859], ["O", 0.0634, 0.2404, 0.4345], ["Y", 0.4845, 0.5806, 0.3918], ["O", 0.6628, 0.7228, 0.2359], ["O", 0.2848, 0.9546, 0.8166], ["Zn", 0.1858, 0.4437, 0.4429], ["Zn", 0.3849, 0.6638, 0.5892], ["O", 0.4543, 0.9614, 0.2211], ["Zn", 0.4273, 0.4613, 0.521], ["Y", 0.9046, 0.9728, 0.7519], ["Zn", 0.2075, 0.6757, 0.675], ["O", 0.3764, 0.5646, 0.4694], ["O", 0.7134, 0.3057, 0.6671], ["O", 0.3869, 0.1672, 0.2623], ["Zn", 0.014, 0.7306, 0.3082], ["O", 0.6997, 0.7879, 0.7839], ["O", 0.9216, 0.1422, 0.6919], ["O", 0.544, 0.4988, 0.7646], ["O", 0.9757, 0.7182, 0.5005], ["O", 0.7758, 0.8089, 0.5639], ["Zn", 0.2414, 0.0508, 0.6857], ["O", 0.6249, 0.5111, 0.5306], ["H", 0.3152, 0.1868, 0.2504], ["H", 0.5624, 0.4216, 0.1966], ["H", 0.1007, 0.127, 0.2067], ["H", 0.6268, 0.6928, 0.2007], ["H", 0.4162, 0.2844, 0.8842], ["H", 0.9159, 0.0405, 0.914], ["H", 0.889, 0.557, 0.8707], ["H", 0.8713, 0.3526, 0.9131]]}, "definitions": "The barrier for holes is the channel's valence edge less the insulator's, and that for electrons is the insulator's conduction edge less the channel's. By our own rule, the glass's valence edge passes over one filled level for every 20 anions, which in oxides usually puts it 0.2 to 0.7 eV under the highest, and with nitrogen can put it further. Its conduction edge passes over up to as many empty levels that are spread over fewer than ten atoms.", "run_times": ["r²SCAN and HSE06 on the channel in our DFT code, 2 runs (3 to 12 atoms): 22 to 28 s each on 16 vCPUs (AMD EPYC, Intel Xeon).", "melt, quench and vibrations of the glass with PET-MAD, 6 runs (121 atoms): 2,053 to 3,051 s each on 4 vCPUs (AMD EPYC).", "r²SCAN relaxation of the glass in our DFT code, 6 runs (121 atoms): 161 to 612 s each on 16 vCPUs (AMD EPYC).", "levels of the glass in our DFT code, once with HSE06 and twice with dielectric-dependent PBE0, 6 runs (121 atoms): 383 to 697 s each on 16 vCPUs (AMD EPYC, Intel Xeon).", "melt and quench of the film with PET-MAD, 16 runs (144 atoms): 1,755 to 3,097 s each on 4 vCPUs (AMD EPYC, Intel Xeon).", "relaxation of the sheet on the film with PET-MAD and D3, 16 runs (180 atoms): 437 to 647 s each on 4 vCPUs (AMD EPYC, Intel Xeon).", "r²SCAN+rVV10 relaxation of the stack in our DFT code, 16 runs (180 atoms): 72 to 144 s each on 16 vCPUs (AMD EPYC, Intel Xeon)."]}